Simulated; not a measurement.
{"formula": "YZrRu6B4", "space_group": "Pmmm", "property": "Mössbauer parameters", "of": {"nucleus": "99Ru"}, "method": {"name": "r²SCAN", "program": "dft", "known_error": "In our tests its isomer shifts missed 11 measured ones by 0.06 mm/s on average, of a range of 1.9."}, "notes": ["The parameters are for atoms at rest. Velocities are for the γ ray of 89.4 keV. The coupling is eQVzz, for the excited level's tabulated quadrupole moment Q of +231 mb (Stone, IAEA, INDC(NDS)-0833, 2021). A site's number counts its element's sites in the structure's order.", "The hyperfine field rests on the calculated magnetic order, leaves out its orbital and dipolar parts, which can be as large, and isn't given as a value. In our tests on two oxides, with parallel spins, it was 0.9 and 2.9 times the measured one.", "The isomer shift is against Ru metal, from the density at the nucleus by a straight line that is fitted to the measured shifts of 11 sites. Four of those are complex ions, which we calculated in salts of our own choice. We haven't compared this nucleus's calculated couplings with measured ones.", "The gradients are those of the magnetic state, whose order, uneven filling of the orbitals or slight distortion can give a site a gradient or an asymmetry that the structure's symmetry forbids."], "caution": "The crystal's structure or ground state is in some doubt; see the notes after the results.", "structure": {"cell": {"a": 2.998, "b": 5.459, "c": 9.403}, "sites": [["Y", "1a", 0, 0, 0], ["Zr", "1g", 0, 0.5, 0.5], ["Ru", "1d", 0.5, 0, 0.5], ["Ru", "1f", 0.5, 0.5, 0], ["Ru", "4v", 0.5, 0.258, 0.2584], ["B", "2q", 0, 0, 0.3311], ["B", "2r", 0, 0.5, 0.1657]], "relaxed_in": "r²SCAN", "starting_structure": "a calculated one, made by putting other elements into a structure from the Materials Project or the Crystallography Open Database and relaxing it with the learned potential PET-OMat"}, "values": {"sites": {"Ru1": {"isomer_shift_mm_per_s": -0.15, "quadrupole_coupling_mm_per_s": -0.45, "Vzz_1e21_V_per_m2": -5.84, "asymmetry": 0.66, "Vzz_axis": "along c", "contact_hyperfine_field_T": null}, "Ru2": {"isomer_shift_mm_per_s": -0.16, "quadrupole_coupling_mm_per_s": 0.53, "Vzz_1e21_V_per_m2": 6.8, "asymmetry": 0.4, "Vzz_axis": "along b", "contact_hyperfine_field_T": null}, "Ru3": {"isomer_shift_mm_per_s": -0.16, "quadrupole_coupling_mm_per_s": -0.48, "Vzz_1e21_V_per_m2": -6.22, "asymmetry": 0.8, "Vzz_axis": "at 44° to its shortest bond (to B)", "contact_hyperfine_field_T": null}}, "mean_isomer_shift_mm_per_s": -0.16}, "ground_state": {"method": "r²SCAN", "program": "dft", "energy_above_hull_meV_per_atom": 31, "magnetic_order": "ferromagnetic"}, "notes_on_the_results": {"notes": ["At Ru1 the calculation gives a contact hyperfine field of −0.5 T, counted as positive along the crystal's net spin moment.", "At Ru2, a coarser mesh of k-points changes the quadrupole coupling by 0.04 mm/s.", "At Ru2 the calculation gives a contact hyperfine field of −0.1 T, counted as positive along the crystal's net spin moment.", "At Ru3 the calculation gives a contact hyperfine field of −0.4 T, counted as positive along the crystal's net spin moment.", "By Löwdin's projections, Ru1's d orbitals hold 7.22 electrons, and dxy + dx²−y² − (dxz + dyz)/2 − dz² is +0.28, with z along the axis of Vzz; Ru2's d orbitals hold 7.26 electrons, and dxy + dx²−y² − (dxz + dyz)/2 − dz² is −0.34, with z along the axis of Vzz; Ru3's d orbitals hold 7.24 electrons, and dxy + dx²−y² − (dxz + dyz)/2 − dz² is +0.25, with z along the axis of Vzz. These counts move charge from anions to cations, so they compare only between sites with like neighbours, and to about 0.03 electron. A positive imbalance makes Vzz more positive, but uneven p orbitals, which aren't counted, often outweigh it.", "The remaining notes are on the crystal's structure and ground state.", "DFT often gives a metal weak moments that the real one lacks, so this one's may not be real."]}, "run_times": {"this_property": ["r²SCAN single point with electric field gradients, 2 runs (12 atoms, spin-polarised): 33 s (560 k-points) and 55 s (1,200 k-points) on 16 vCPUs (AMD EPYC).", "r²SCAN single point (12 atoms, 560 k-points, spin-polarised): 37 s on 16 vCPUs (AMD EPYC).", "Together these used 33 vCPU-minutes."]}}